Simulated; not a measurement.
{"formula": "LaRuGa", "space_group": "P4/nmm", "property": "electric field gradients and quadrupole couplings", "method": {"name": "r²SCAN", "program": "dft", "known_error": "In our tests on 74 crystals, 83 quadrupole couplings of various elements lay typically 10% from the measured ones, and within 25% four times in five, though small ones can be far off."}, "notes": ["The gradients are for atoms at rest. Vzz is the tensor's principal value of largest size. A coupling is the size of eQVzz/h, for the isotope's tabulated quadrupole moment Q (Stone, IAEA, INDC(NDS)-0833, 2021)."], "caution": "Some of these results are doubtful; see the notes after them.", "values": {"sites": {"La": {"Vzz_1e21_V_per_m2": -3.54, "asymmetry": 0.0, "isotope": "139La", "quadrupole_coupling_size_MHz": 17.7, "highest_NQR_line_MHz": 3.78}, "Ru": {"Vzz_1e21_V_per_m2": 11.4, "asymmetry": 0.0, "isotope": "101Ru", "quadrupole_coupling_size_MHz": 127, "highest_NQR_line_MHz": 38.0}, "Ga": {"Vzz_1e21_V_per_m2": -0.9, "asymmetry": 0.0, "Vzz_axis": "along c", "isotope": "69Ga", "quadrupole_coupling_size_MHz": 3.72, "highest_NQR_line_MHz": 1.86}}}, "structure": {"origin_choice": 2, "cell": {"a": 4.491, "c": 6.828}, "sites": [["La", "2c", 0.25, 0.25, 0.2898], ["Ru", "2a", 0.75, 0.25, 0], ["Ga", "2c", 0.25, 0.25, 0.82]], "relaxed_in": "r²SCAN", "starting_structure": "a guess, made by putting other elements into another crystal's structure, and relaxing or resizing it with learned potentials"}, "ground_state": {"method": "r²SCAN", "program": "dft", "energy_above_hull_meV_per_atom": 0, "magnetic_order": "none"}, "notes_on_the_results": {"notes": ["By Löwdin's projections, Ga's p orbital along the axis of Vzz holds 0.86 electrons, and the two across it 0.72 each on average. These counts move charge from anions to cations, so they compare only between sites with like neighbours, and to about 0.03 electron. In our tests an imbalance of under 0.2 electron followed the gradient poorly.", "At La and Ru, a coarser mesh of k-points may change the gradient by up to a quarter, or by 0.04 × 10²¹ V/m² where it is small.", "The remaining notes are on the crystal's structure and ground state.", "Learned potentials relaxed some other structures of this formula and put them higher, and DFT didn't calculate them, so one may still be lower."]}, "run_times": {"this_property": ["r²SCAN single point with electric field gradients (6 atoms, 2,916 k-points): 14 s on 16 vCPUs (AMD EPYC).", "r²SCAN single point with electric field gradients (6 atoms, 1,372 k-points): 23 s on 4 vCPUs (AMD EPYC).", "r²SCAN single point (6 atoms, 640 k-points): 15 s on 4 vCPUs (AMD EPYC).", "Together these used 6.3 vCPU-minutes."]}}